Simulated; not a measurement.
{"formula": "CrSe2", "space_group": "P6_3/mmc", "property": "magnetic ground state among collinear orders", "method": {"name": "r²SCAN+rVV10", "program": "dft", "known_error": "On insulators without a U in our tests, it told rightly whether a magnet has a net moment or is an antiferromagnet in 124 of 135, missed measured ordered moments by 0.4 μB on average, and gave an order to 9 of 22 that really have none. Its competing phases and elements may have used any of our builds. Put on one zero, their energies agreed within 0.13 meV per atom in nine of ten, but about one magnetic run in fifty ended in another state."}, "notes": ["The moments are spins alone, and a site's is that within a sphere whose radius is about 0.4 of its atom's shortest bond.", "Without a U, the gap in r²SCAN+rVV10 of a compound with moments on an open d shell can be several times too narrow."], "caution": "Some of these results are doubtful; see the notes after them.", "structure": {"cell": {"a": 3.304, "c": 12.893}, "sites": [["Cr", "2b", 0, 0, 0.25], ["Se", "4f", "1/3", "2/3", 0.1284]], "relaxed_in": "r²SCAN+rVV10", "starting_structure": "a calculated one from the Alexandria database"}, "values": {"magnetic_order": "antiferromagnetic", "kind_of_order_is_decided_in_this_method": true, "net_moment_μB_per_formula_unit": 0.0, "site_moments_μB": {"Cr": [2.17, -2.17], "Se": [0.07, -0.07]}, "list_of_orders": [{"order": "the ground state's order (spins opposed in 2/3 of the Cr–Cr pairs at 3.30 Å, 1/3 at 5.72 Å and all at 6.45 Å)", "energy_meV_per_magnetic_atom": -148}, {"order": "spins opposed in 2/3 of the Cr–Cr pairs at 3.30 Å, 2/3 at 5.72 Å and none at 6.45 Å", "energy_meV_per_magnetic_atom": -104}, {"order": "spins opposed in 2/3 of the Cr–Cr pairs at 3.30 Å, 2/3 at 5.72 Å and all at 6.45 Å", "energy_meV_per_magnetic_atom": -100}, {"order": "parallel spins", "energy_meV_per_magnetic_atom": 0}]}, "ground_state": {"method": "r²SCAN+rVV10", "program": "dft", "energy_above_hull_meV_per_atom": 153}, "notes_on_the_results": {"notes": ["By their coarse meshes of k-points, the list's energies can be several meV off.", "Another structure of this formula, one from the Materials Project in space group P-3m1, lies 110 meV per atom below the crystal.", "Spins are opposed in 2/3 of the Cr–Cr pairs at 3.30 Å.", "This is the lowest state found from 21 collinear starts. The list's distances and energies, per Cr, are from rougher runs with fewer k-points, on one structure close to the final one. With the two compared states relaxed and with the full k-points, this state lies 97 meV per Cr below parallel spins. The list leaves out further states, from +5.3 up. In the list, the states at −104, −100 and 0 are metals.", "By our own fit to the orders' energies, the Cr–Cr pairs at 3.30 Å favour opposed spins, yet this order has 1/3 of them parallel. So a non-collinear order, which this search leaves out, is likely to be lower.", "In its magnetic order, a distortion strains the crystal by up to 0.8% and shifts atoms by up to 0.01 Å, which is averaged out in the structure that is given."]}}